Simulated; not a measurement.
{"formula": "YMg30VO32", "space_group": "P4/mmm", "property": "electric field gradients and quadrupole couplings", "method": {"name": "r²SCAN+U (U = 1 eV on V)", "program": "dft", "known_error": "In our tests on 74 crystals, none a known magnet or with a U, 83 quadrupole couplings lay typically 10% from the measured ones, but small ones can be far off, and in four salts with nearly degenerate d orbitals Fe's Mössbauer splittings were mostly 1.6 to 3 times too large."}, "notes": ["The gradients are for atoms at rest. Vzz is the tensor's principal value of largest size. A coupling is the size of eQVzz/h, for the isotope's tabulated quadrupole moment Q (Stone, IAEA, INDC(NDS)-0833, 2021). A site's number counts its element's sites in the structure's order.", "The gradients are those of the magnetic state, whose order, uneven filling of the orbitals or slight distortion can give a site a gradient or an asymmetry that the structure's symmetry forbids. Where it makes a site's atoms differ, the largest is given. An NQR line leaves out the hyperfine field of that order, which would split it.", "The remaining notes are on the crystal's structure and ground state.", "r²SCAN+U can choose the wrong magnetic order, or give one to a crystal that really has none."], "caution": "Some of these results are doubtful; see the notes after them.", "structure": {"cell": {"a": 8.52, "c": 8.52}, "sites": [["Y", "1a", 0, 0, 0], ["Mg", "1b", 0, 0, 0.5], ["Mg", "1d", 0.5, 0.5, 0.5], ["Mg", "2e", 0, 0.5, 0.5], ["Mg", "2f", 0, 0.5, 0], ["Mg", "4j", 0.2562, 0.2562, 0], ["Mg", "4k", 0.2512, 0.2512, 0.5], ["Mg", "8s", 0.2566, 0, 0.2566], ["Mg", "8t", 0.2507, 0.5, 0.2516], ["V", "1c", 0.5, 0.5, 0], ["O", "2g", 0, 0, 0.2593], ["O", "2h", 0.5, 0.5, 0.2543], ["O", "4i", 0, 0.5, 0.2518], ["O", "4l", 0.259, 0, 0], ["O", "4m", 0.2512, 0, 0.5], ["O", "4n", 0.2468, 0.5, 0], ["O", "4o", 0.2498, 0.5, 0.5], ["O", "8r", 0.2498, 0.2498, 0.2495]], "relaxed_in": "r²SCAN+U (U = 1 eV on V)", "starting_structure": "a calculated one from the Materials Project"}, "values": {"sites": {"Y": {"Vzz_1e21_V_per_m2": 0.23, "asymmetry": 0.0}, "Mg1": {"Vzz_1e21_V_per_m2": -1.01, "asymmetry": 0.0, "isotope": "25Mg", "quadrupole_coupling_size_MHz": 4.87, "highest_NQR_line_MHz": 1.46}, "Mg2": {"Vzz_1e21_V_per_m2": -0.3, "asymmetry": 0.0, "isotope": "25Mg", "quadrupole_coupling_size_MHz": 1.44, "highest_NQR_line_MHz": 0.432}, "Mg3": {"Vzz_1e21_V_per_m2": -0.09, "asymmetry": 0.69, "isotope": "25Mg", "quadrupole_coupling_size_MHz": 0.418, "highest_NQR_line_MHz": 0.116}, "Mg4": {"Vzz_1e21_V_per_m2": -0.86, "asymmetry": 0.58, "isotope": "25Mg", "quadrupole_coupling_size_MHz": 4.13, "highest_NQR_line_MHz": 1.17}, "Mg5": {"Vzz_1e21_V_per_m2": 0.34, "asymmetry": 0.0, "isotope": "25Mg", "quadrupole_coupling_size_MHz": 1.64, "highest_NQR_line_MHz": 0.493}, "Mg6": {"Vzz_1e21_V_per_m2": 0.06, "asymmetry": 0.74, "isotope": "25Mg", "quadrupole_coupling_size_MHz": 0.272, "highest_NQR_line_MHz": 0.075}, "Mg7": {"Vzz_1e21_V_per_m2": 0.23, "asymmetry": 0.16, "isotope": "25Mg", "quadrupole_coupling_size_MHz": 1.09, "highest_NQR_line_MHz": 0.325}, "Mg8": {"Vzz_1e21_V_per_m2": -0.04, "asymmetry": 0.95, "isotope": "25Mg", "quadrupole_coupling_size_MHz": 0.215, "highest_NQR_line_MHz": 0.057}, "V": {"Vzz_1e21_V_per_m2": 0.07, "asymmetry": 0.0, "Vzz_axis": "along c (towards a neighbouring O)", "isotope": "51V", "quadrupole_coupling_size_MHz": 0.088, "highest_NQR_line_MHz": 0.019}, "O1": {"Vzz_1e21_V_per_m2": -2.38, "asymmetry": 0.0, "isotope": "17O", "quadrupole_coupling_size_MHz": 1.47, "highest_NQR_line_MHz": 0.442}, "O2": {"Vzz_1e21_V_per_m2": 0.97, "asymmetry": 0.0, "isotope": "17O", "quadrupole_coupling_size_MHz": 0.602, "highest_NQR_line_MHz": 0.181}, "O3": {"Vzz_1e21_V_per_m2": 0.22, "asymmetry": 0.43, "isotope": "17O", "quadrupole_coupling_size_MHz": 0.137, "highest_NQR_line_MHz": 0.04}, "O4": {"Vzz_1e21_V_per_m2": -2.42, "asymmetry": 0.04, "isotope": "17O", "quadrupole_coupling_size_MHz": 1.5, "highest_NQR_line_MHz": 0.449}, "O5": {"Vzz_1e21_V_per_m2": 0.27, "asymmetry": 0.68, "isotope": "17O", "quadrupole_coupling_size_MHz": 0.169, "highest_NQR_line_MHz": 0.047}, "O6": {"Vzz_1e21_V_per_m2": 1.0, "asymmetry": 0.47, "isotope": "17O", "quadrupole_coupling_size_MHz": 0.621, "highest_NQR_line_MHz": 0.179}, "O7": {"Vzz_1e21_V_per_m2": 0.1, "asymmetry": 0.44, "isotope": "17O", "quadrupole_coupling_size_MHz": 0.059, "highest_NQR_line_MHz": 0.017}, "O8": {"Vzz_1e21_V_per_m2": 0.05, "asymmetry": 0.21, "isotope": "17O", "quadrupole_coupling_size_MHz": 0.032, "highest_NQR_line_MHz": 0.01}}}, "ground_state": {"method": "r²SCAN+U", "program": "dft", "energy_above_hull_meV_per_atom": 75, "magnetic_order": "ferromagnetic", "kind_of_order_is_decided_in_this_method": false}, "notes_on_the_results": {"notes": ["By Löwdin's projections, V's d orbitals hold 3.70 electrons, and dxy + dx²−y² − (dxz + dyz)/2 − dz² is 0.00, with z along the axis of Vzz. These counts move charge from anions to cations, so they compare only between sites with like neighbours, and to about 0.03 electron. A positive imbalance makes Vzz more positive, but uneven p orbitals, which aren't counted, often outweigh it.", "At Y, Mg1, Mg2, Mg3, Mg4, Mg5, Mg6, Mg7, Mg8, O1, O2, O3, O4, O5, O6, O7 and O8, a coarser mesh of k-points may change the gradient by up to a quarter, or by 0.04 × 10²¹ V/m² where it is small.", "Where the asymmetry is near 1, Vzz's sign and axis say little.", "The remaining notes are on the crystal's structure and ground state.", "The lowest calculated mixture of competing phases rests on the fitted energy of V, with which that metal's compounds are usually off by 0.1 eV for each of its atoms, and seldom by over 0.3. Alloys and other metal-rich compounds of V are left out in r²SCAN+U, and one of them might lower the mixture.", "The magnetic order is undecided, since the lowest states are too close to rank with confidence. The spins lie 8.5 Å or more apart and hardly couple, so they would be paramagnetic at all but the lowest temperatures.", "The electrons with a U may settle in several states, and this is the lowest that a search found in this cell.", "The ground state's Fermi level lies about 1.1 eV above a gap of about 2.4 eV, with 1 electron between them for every 64 atoms.", "The crystal comes out as a metal with its U, which suits insulators: a U favours moments, and an order of charges or orbitals that would open a gap can be missed."]}, "run_times": {"this_property": ["r²SCAN+U single point with electric field gradients, 2 runs (64 atoms, spin-polarised): 2.4 min (5×5×5 k-mesh) and 4.4 min (180 k-points) on 16 vCPUs (Intel Xeon).", "r²SCAN+U single point (64 atoms, 250 k-points, spin-polarised): 6.2 min on 16 vCPUs (Intel Xeon).", "Together these used 3.5 vCPU-hours."]}}